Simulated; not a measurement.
{"material": "amorphous Hf₈₅Ti₁₅ oxide", "nominal_atomic_percent": {"Hf": 28.33, "O": 66.67, "Ti": 5.0}, "how_its_cells_were_made": "The learned potential PET-MAD-S 1.6 cooled 6 melts of about 99 atoms (starting temperature 4100 to 4300 K) at 90 to 96 K/ps, with its pressure corrected to DFT's, to 45% of their starting temperature, and then to 300 K in a few ps. VASP, in r²SCAN+rVV10 without spin, then relaxed each glass's atoms and volume at 0 K. Springs kept the hot anions from pairing. So fast a quench leaves more disorder than a real glass has, and the composition may really crystallise or unmix.", "cell": "Number 5 of 6. One cell's values scatter about the glass's.", "atoms_in_the_cell": {"Hf": 28, "O": 66, "Ti": 5}, "structure": {"method": "A learned potential's quench, last relaxed in r²SCAN+rVV10 by our DFT code.", "cubic_cell_side_angstrom": 10.486, "positions_angstrom": {"Hf": [[5.41, 7.5, 2.33], [3.22, 8.63, 10.03], [2.89, 5.72, 4.65], [5.04, 4.21, 7.7], [2.12, 1.81, 9.49], [5.46, 2.42, 4.47], [6.15, 10.01, 9.93], [0.45, 0.26, 1.98], [2.56, 5.97, 1.5], [2.39, 8.88, 4.0], [6.99, 6.05, 9.81], [4.55, 7.44, 7.32], [1.8, 3.95, 7.31], [9.13, 9.3, 4.48], [0.03, 6.25, 9.86], [4.13, 0.73, 1.95], [0.87, 0.38, 6.17], [4.05, 0.7, 7.12], [7.37, 1.31, 2.03], [5.87, 9.43, 4.85], [5.06, 3.43, 0.4], [7.57, 0.71, 7.17], [7.2, 4.45, 2.77], [8.45, 8.45, 1.5], [1.19, 7.33, 6.98], [9.85, 6.05, 4.12], [9.28, 2.79, 5.12], [9.18, 3.33, 8.32]], "O": [[4.99, 8.55, 9.04], [8.72, 1.48, 8.96], [2.86, 7.63, 5.58], [8.38, 4.75, 4.7], [6.21, 3.7, 9.26], [3.18, 0.12, 8.99], [8.64, 7.1, 5.53], [5.79, 0.6, 3.21], [5.87, 1.33, 0.54], [2.31, 4.51, 3.0], [0.55, 1.02, 0.04], [2.07, 1.71, 7.28], [3.61, 4.68, 0.55], [6.61, 7.83, 0.64], [7.18, 8.87, 3.33], [5.71, 7.35, 5.52], [9.01, 0.18, 2.85], [6.86, 6.37, 3.24], [0.69, 1.92, 4.88], [0.89, 5.96, 5.5], [10.49, 3.98, 3.76], [2.71, 7.93, 8.15], [3.55, 1.93, 3.65], [9.59, 7.84, 3.12], [7.65, 9.36, 6.02], [2.41, 3.8, 5.36], [0.83, 2.22, 2.26], [1.14, 5.65, 8.2], [4.61, 9.69, 0.75], [0.63, 9.95, 3.96], [3.96, 7.32, 0.9], [1.71, 7.09, 3.27], [7.77, 10.23, 0.67], [5.16, 6.02, 8.76], [10.06, 7.59, 8.27], [5.75, 2.97, 2.3], [8.13, 9.63, 8.54], [2.38, 10.07, 2.09], [9.09, 5.28, 2.29], [5.85, 0.71, 8.3], [4.38, 8.93, 3.48], [0.62, 3.14, 8.95], [10.28, 3.69, 6.66], [8.57, 2.89, 1.47], [7.28, 7.23, 8.08], [0.36, 10.36, 8.16], [1.59, 7.32, 0.1], [3.35, 3.36, 8.67], [6.06, 0.82, 5.68], [5.81, 4.4, 4.46], [2.7, 10.33, 5.58], [0.71, 4.9, 0.78], [4.64, 2.62, 6.4], [4.77, 9.37, 6.6], [8.76, 5.0, 9.27], [8.85, 7.02, 0.18], [10.11, 9.35, 0.65], [7.94, 2.67, 6.78], [3.36, 2.01, 0.63], [4.13, 6.19, 3.13], [6.36, 5.07, 0.98], [7.6, 2.43, 3.89], [0.07, 8.8, 6.03], [9.25, 0.71, 5.76], [3.6, 5.49, 6.73], [6.65, 5.04, 6.81]], "Ti": [[6.88, 5.89, 5.3], [8.53, 8.09, 7.32], [10.17, 3.8, 1.88], [1.91, 2.91, 3.8], [9.74, 10.46, 9.52]]}}, "density": {"method": "The volume that VASP's r²SCAN+rVV10 gave after the learned potential's quench.", "known_error": "It was 4% from the measured density (root mean square) in 45 oxide glasses and dense films.", "g_per_cm3": 9.06}, "thermal_conductivity": {"method": "Calculated by the harmonic theory of Allen and Feldman, in r²SCAN+rVV10 without spin, by our plane-wave PAW DFT code. That relaxed the cell's atoms again at its volume, to 0.003 eV/Å, and found its force constants by perturbation theory, at 500 eV and Γ. They were interpolated to 4×4×4 wavevectors, with the long-ranged forces of the Born charges. A mode's diffusivity sums its couplings to the others by the heat flux, and we gave that sum's delta function a Gaussian's standard deviation of 1.2 meV, which is four spacings of the lower half of the modes. The modes have Bose–Einstein statistics, and the structure is frozen at every temperature. Anharmonicity, the long free paths of sound waves, any electrons' heat and a film's interfaces are left out.", "known_error": "It usually reads low, and it failed its check on films. For about 55 bulk oxide glasses at room temperature, it gave a median 0.8 of the measured value, and 0.65 to 1.1 for eight in ten. About a quarter of those were measured as diffusivities, which we multiplied by our own heat capacities. For 19 oxide and nitride films the median was 0.8 too, but that range was 0.5 to 1.6, and it predicted the changes between one laboratory's films no better than assuming none. In–Zn and In–Ga–Zn oxides read 0.45 to 0.75, and no oxide of Hf or Zr could be checked. Other temperatures are nearly unchecked, and the cold values can be much lower still, as Si₃N₄'s was at 100 K.", "at_300_k_w_per_m_k": 0.903, "along_x_y_and_z_at_300_k_w_per_m_k": [0.903, 0.92, 0.886], "by_temperature_w_per_m_k": {"100 K": 0.412, "150 K": 0.587, "200 K": 0.725, "250 K": 0.828, "300 K": 0.903, "400 K": 0.997, "500 K": 1.05, "600 K": 1.08}}, "dielectric_response": {"method": "Perturbation theory in r²SCAN+rVV10 by our DFT code, on a shifted 2×2×2 mesh, with the ions' part from the harmonic modes at Γ. One soft mode can dominate that part in a cell.", "known_error": "These weren't themselves checked against measurements. In 356 oxide cells both constants were a median 2% above those of a method in VASP, whose static constant erred by about 25% against measured oxides. That one was 1.6 to 1.8 times too high for five of nine films with much La or Zr, and only 0.4 to 0.6 of the four highest measured constants, those of Nb₂O₅, SrTa₂O₆, LaLuO₃ and a bismuth borate.", "electronic_dielectric_constant": 4.7, "static_dielectric_constant": 24.6, "mean_born_charges_e": {"Hf": 5.11, "O": -2.53, "Ti": 4.81}}, "run_times": ["r²SCAN+rVV10 relaxation, perturbation theory with a field and Allen–Feldman sums in our DFT code (99 atoms): 755 s on 16 vCPUs (AMD EPYC)."]}